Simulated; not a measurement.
{"formula": "Ge0.5Sn0.5S", "space_group": "Pnma", "property": "random alloy", "of": {"alloy": "Ge1-xSnxS", "x": 0.5}, "method": {"name": "r²SCAN+rVV10 on a special quasirandom cell of 112 atoms, at 0 K and without the entropy of mixing; the gap is HSE06's without spin–orbit coupling, self-consistent on one k-point, plus what a dense mesh adds in the end members, and with degenerate band edges averaged", "program": "The DFT code, and icet 4.0 for the arrangement", "known_error": "In our tests on 150 semiconductors to which it gave 1 to 4 eV, HSE06 missed the measured gap by 0.3 eV on average, and was up to about 1 eV too narrow in ionic ones; in 15 alloys, mostly of tetrahedral semiconductors, its bowing was 0.2 eV off on average."}, "notes": ["A point with no name holds a band edge of an end member, and in the alloy may lie on a valley's slope.", "The distances are means over each shared site's 3 nearest atoms.", "Coordinates of k are in the reciprocal axes of the conventional cell."], "values": {"band_gap_eV": 1.48, "band_gap_with_spin_orbit_eV": 1.47, "gap_type": "indirect", "valence_top_at": "near k = (0, 0, 0.46)", "conduction_bottom_at": "near k = (0, 0.32, 0)", "least_direct_gap_eV": 1.91, "gaps_to_the_conduction_edge_at_other_points_eV": {"Γ": 1.65, "near k = (0, 0.48, 0.09)": 1.69, "near k = (0, 0.38, 0.22)": 1.7}, "bowing_at_this_x_eV": 0.25, "end_members_gaps_in_this_structure_eV": {"GeS": 1.7, "SnS": 1.18}, "mixing_energy_meV_per_atom": 6.7, "interaction_parameter_eV_per_shared_site": 0.054, "formation_energy_eV_per_atom": -0.394, "density_g_per_cm3": 4.63, "volume_Å3_per_atom": 22.92, "volume_above_vegards_law_percent": 0.6, "mean_nearest_neighbour_distances_Å": {"Ge–S": 2.44, "Sn–S": 2.64}}, "structure": {"cell": {"a": 10.913, "b": 3.777, "c": 4.447}, "sites": [[{"Ge": 0.5, "Sn": 0.5}, "4c", 0.1217, 0.25, 0.1334], ["S", "4c", 0.3485, 0.25, 1.006]], "relaxed_in": "r²SCAN+rVV10", "starting_structure": "one between the relaxed GeS and SnS, both begun in the structure of GeS, which is a measured one from the Crystallography Open Database"}, "ground_state": {"method": "r²SCAN+rVV10", "program": "dft", "energy_above_hull_meV_per_atom": 20}, "notes_on_the_results": {"notes": ["The bowing is of the gap from near k = (0, 0, 0.46) to near k = (0, 0.32, 0), which is 1.91 eV in GeS and 1.18 in SnS.", "Among measured and predicted phases the hull is of SnGeS3 (P2_1/c), SnS (Pnma) and Ge, and lies 13 meV per atom below the end members in this structure, from which the mixing energy is taken.", "The structure is the supercell's average, in GeS's symmetry, and the atoms lie up to 0.19 Å from its sites. A learned potential took the relaxation's first steps, and DFT finished it.", "The formation energy is relative to diamond Ge, grey Sn and orthorhombic S₈.", "Another structure of this formula, one from OQMD in space group Pmc2_1, lies 1 meV per atom above the crystal, which counts as a tie, and has nearly the same volume."]}, "run_times": {"this_property": ["r²SCAN+rVV10 single point, 4 runs (8 atoms): from 9 s (60 k-points, spin-polarised) to 15 s (50 k-points, spin-polarised) on 4 vCPUs, summing to 45 s.", "r²SCAN+rVV10 relaxation, 3 runs (8 atoms): from 16 s (60 k-points, 9 steps) to 24 s (240 k-points, 7 steps) on 4 vCPUs, summing to 57 s.", "r²SCAN+rVV10 relaxation, 2 runs: 13 s (8 atoms, 210 k-points, 9 steps) and 3.3 min (112 atoms, 2×2×2 k-mesh, 8 steps) on 16 vCPUs (AMD EPYC).", "r²SCAN+rVV10 single point with band energies, 8 runs (8 atoms): from 5 s (60 k-points, bands at 14 k-points) to 14 s (50 k-points, bands at 91 k-points) on 4 vCPUs, summing to 68 s.", "r²SCAN+rVV10 single point with band energies (112 atoms, 1 k-point, bands at 8 k-points): 84 s on 16 vCPUs (AMD EPYC).", "The learned potential PET-MAD, first guess at the structure, which DFT may not use (8 atoms): 10 s on 4 vCPUs (Intel Xeon).", "The learned potential PET-MAD, relaxations of the shaken end members, with the choice of their supercell (112 atoms): 66 s on 4 vCPUs (AMD EPYC).", "HSE06 single point with band energies, 4 runs (8 atoms, bands at 6 k-points): from 26 s (72 k-points) to 32 s (14 k-points) on 16 vCPUs (AMD EPYC), summing to 1.9 min.", "icet and the learned potential PET-MAD, search for a special quasirandom structure, and its relaxation to start DFT from (112 atoms): 88 s on 4 vCPUs (AMD EPYC).", "r²SCAN+rVV10+SOC single point with band energies, 2 runs (8 atoms, 14 k-points, bands at 6 k-points): 12 to 13 s each on 4 vCPUs (AMD EPYC).", "HSE06 single point with unfolded bands (112 atoms, 1 k-point, bands at 6 k-points): 46 min on 32 vCPUs (AMD EPYC).", "Together these used 27 vCPU-hours.", "Its runs, timed or not, include those on its pure end members."]}}